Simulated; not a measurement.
{"formula": "GdAlO3", "space_group": "Imma", "property": "Mössbauer parameters", "of": {"nucleus": "155Gd"}, "method": {"name": "r²SCAN", "program": "dft", "known_error": "In our tests its isomer shifts missed 17 measured ones by 0.02 mm/s on average, of a range of 0.7."}, "notes": ["The parameters are for atoms at rest. Velocities are for the γ ray of 86.5 keV. The coupling is eQVzz, for the ground level's tabulated quadrupole moment Q of +1270 mb (Stone, IAEA, INDC(NDS)-0833, 2021).", "The isomer shift is against a source in SmPd₃, from the density at the nucleus by a straight line that is fitted to the measured shifts of 17 sites. Thirteen of those sites are in closely related silicides, and none is in an oxide. In our tests on three metals, Vzz was 0.4 to 1.6 times the measured one.", "Spin–orbit coupling is left out, which can move the gradients at and beside Gd. In our tests it moved some heavy elements' by next to nothing, and Bi's in Bi₂Se₃ by over half.", "The gradients are those of the magnetic state, whose order, uneven filling of the orbitals or slight distortion can give a site a gradient or an asymmetry that the structure's symmetry forbids.", "The remaining notes are on the crystal's structure and ground state.", "The gap in r²SCAN is typically 20 to 30% too narrow, by our tests.", "r²SCAN can choose the wrong magnetic order, or give one to a crystal that really has none."], "values": {"sites": {"Gd": {"isomer_shift_mm_per_s": 0.58, "quadrupole_coupling_mm_per_s": -5.87, "Vzz_1e21_V_per_m2": -13.3, "asymmetry": 0.6, "Vzz_axis": "along c (towards a neighbouring O)"}}}, "structure": {"cell": {"a": 5.238, "b": 7.44, "c": 5.287}, "sites": [["Gd", "4e", 0, 0.25, 0.4908], ["Al", "4a", 0, 0, 0], ["O", "4e", 0, 0.25, 0.9221], ["O", "8g", 0.25, 0.0424, 0.25]], "relaxed_in": "r²SCAN", "starting_structure": "a guess, made by putting other elements into another crystal's structure, and relaxing or resizing it with learned potentials"}, "ground_state": {"method": "r²SCAN", "program": "dft", "energy_above_hull_meV_per_atom": 10, "magnetic_order": "antiferromagnetic"}, "notes_on_the_results": {"notes": ["No hyperfine field is given, since in our tests at Eu and Gd its contact part was 3 to 8 times the whole measured field.", "The remaining notes are on the crystal's structure and ground state.", "The crystal lies 10 meV per atom above another structure of this formula, a measured one (COD 2014561) in space group Pnma."]}, "run_times": {"this_property": ["r²SCAN single point with electric field gradients (10 atoms, 7×7×7 k-mesh, spin-polarised): 53 s on 4 vCPUs (AMD EPYC)."]}}